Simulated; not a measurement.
{"reaction": "[Si(C₃H₃O₄)(OH)₃(H₂O)] + C₃H₄O₄ ⇌ [Si(C₃H₂O₄)(C₃H₃O₄)(OH)(H₂O)₂] + H₂O", "what": "Exchange of hydroxide, oxide or water for C₃H₄O₄, to give Si(IV) with 2 × malonate, at a net charge of 0", "ligand": {"name": "malonate", "as_a_neutral_molecule": "C₃H₄O₄", "SMILES_without_its_movable_protons,_and_with_its_donors_numbered": "[O-:1]C(=[O:2])CC([O-:3])=[O:4]"}, "about": "An equilibrium in water at 25 °C and infinite dilution, of the sort that decides what wet etches, cleans and polishes dissolve and keep in solution. A complex here has one central atom, and is given in its lowest form found, with whatever number of bound waters that has. Ions and ligands are crossed to fill series, so many of these species would really precipitate, polymerise or react further, or form too slowly to be seen, and none of that is considered.", "series": ["Exchange of hydroxide, oxide or water for C₃H₄O₄, to give M(IV) with 2 × malonate, at a net charge of 0", "Exchange of hydroxide, oxide or water for L, with a charge of 0, to give Si(IV) with 2 × L, at a net charge of 0", "Exchange of hydroxide, oxide or water for C₃H₄O₄, to give Si(IV) with n × malonate, at a net charge of 0", "Exchange of hydroxide, oxide or water for C₃H₄O₄, to give Si(IV) with 2 × malonate, at a net charge of q"], "method": {"solvent": "There are two models of the water, both inside a continuum. The fuller one gives each solute 12 explicit outer waters, beyond any that are bound to its centre. The other has no outer waters. The continuum has no hydrogen bonds, and hydrates small or highly charged ions too weakly, so without outer waters a reaction that neutralises charge is often too favourable by many powers of ten.", "structures": "The learned potential OrbMol-v2, with a cheap continuum and corrections from DFT, searched the number of bound waters, the donors, the protons' places, the shape and the conformation. The lowest forms were then relaxed in B3LYP-D4 by PySCF, in C-PCM water with SMD's radii, with def2-SVP on H to F, def2-TZVP on heavier atoms (less the main groups' f functions), and diffuse functions on N, chalcogens and halogens. They were ranked by their free energy in ωB97M-V, the main method, less 8 kJ/mol for each bound water, which is our estimate of its gain from outer waters. The lowest was given outer waters, as were any close second and any likely form with one or two more bound waters, which may last only among outer ones. The lowest of those was then taken, by that method and the potential's vibrations, or by DFT's own where those were in doubt. It's used in every method. The model with no outer waters uses the form from which that cluster was begun, which needn't be its own lowest. Except under its clusters, a species is described below as it is with no outer waters.", "outer_waters": "The learned potential searched about 250 arrangements of the outer waters on that form, and B3LYP-D4 relaxed the whole of the likeliest cluster in which the solute keeps its protons and ligands. Its vibrations are from one-sided differences of DFT's forces, less the potential's estimate of their anharmonic error. A solute X has the chemical potential of X(H₂O)₁₂, less that of (H₂O)₁₂ at a twelfth of the liquid's concentration. One minimum so stands for the liquid's many arrangements. Bound waters may come off as it relaxes, which leaves more than 12 outer ones, and those further ones are subtracted at water's own chemical potential. The solute's conformation isn't searched again among the waters, so it may keep an inner hydrogen bond that they would really open. A free ligand, or an ion with only water's ligands, usually has the mean of two or three independent searches. Any CCSD(T) value with outer waters is ωB97M-V's, plus what CCSD(T) changes in the reaction without them, in which each proton is for this counted as H₃O⁺ less H₂O. There is none if a species has another form among the waters.", "free_energies": "All methods share the terms for nuclear motion: a rigid rotor with B3LYP-D4's unscaled harmonic vibrations, from differences of its forces, with Grimme's free-rotor entropy for modes under about 100 cm⁻¹. Small imaginary wavenumbers, which waters' nearly free turns often give, count as real. The terms include the spin's multiplicity and the symmetry number, which for a complex and its clusters is that of its donors on the nearest ideal polyhedron, halved if it's chiral and its ligand isn't. A linear complex has the whole molecule's, if that is larger. Other forms, conformers and orbital degeneracy aren't counted. Solutes are at 1 mol/L, and water is the pure liquid.", "open_forms": "Where one of the free ligand's lowest forms was closed by a hydrogen bond from an acidic OH, its open conformers were searched too, and the lowest was also given outer waters, unless it lay far higher.", "energies": "Final energies are single points by PySCF, in the def2-TZVPD basis with density fitting, in SMD's continuum of water at 25 °C, with SMD18's radii for Br and I and at least 2 Å for each metal. Elements past Kr have def2's scalar-relativistic core potentials, and there is no other relativity, no spin–orbit coupling and no counterpoise correction. The second continuum is C-PCM, with 1.2 times the van der Waals radii (1.32 Å for H, and at least 2.4 Å for metals) and no surface tensions. The values in a vacuum are on the same structures. There most ions with two or more negative charges don't bind their last electrons, which only the basis holds in. CCSD(T) is a composite estimate of its basis limit in a vacuum, with ωB97M-V's solvation energy added: Hartree–Fock in quadruple zeta, MP2's correlation extrapolated from triple and quadruple zeta (both by PySCF), and Psi4's DLPNO-CCSD(T) less its local MP2 in triple zeta, with its normal cut-offs, but for a tight one on pairs and looser ones on triples. The bases are jun-cc-pV(n+d)Z for H, B to F and Al to Cl, cc-pwCVnZ for the d block, and aug-cc-pwCVnZ less its highest diffuse shell for the heavier p block, with core potentials from Cu on. The d block's outer cores and the heavier p block's d shells are correlated, and other cores are frozen. On 14 small reactions of ours, the local approximation was 0.014 eV (0.6% of their mean size) from canonical CCSD(T) on average, and at most 0.04 eV (3%), and bound every complex a little too weakly.", "water": "With outer waters, a water molecule's chemical potential is the step from (H₂O)₁₂ to (H₂O)₁₃, by the means of about 16 searches of each. Without them, it's that of one molecule in the continuum, at 55.34 mol/L.", "properties": "Charges, spins and Wiberg's bond orders are of ωB97M-V's orbitals in SMD, in intrinsic atomic orbitals that are built on the free atoms' Hartree–Fock orbitals. The frontier levels are that calculation's too, where the lowest empty one is often a diffuse state, and the dipole is about the centre of mass.", "tests": "Of 464 species that were searched again with twice the starts, 13 came out over 14 kJ/mol lower with outer waters, which is 2.5 powers of ten in a constant, and 13 as much higher. The largest fall was 25 kJ/mol. Of 925 searches of outer waters on ions that had several, 1 ended over 25 kJ/mol above their middle one, or the lower of two. Such a stray is left out, but wouldn't be noticed in a complex with a ligand, which nearly always has only one. In 189 reactions with no outer waters, ωB97M-V/def2-QZVPPD was 2.9 kJ/mol from the main method on average (4.2% of their free energies' mean size). In 189 reactions with no outer waters, ωB97M-V by Psi4 was 0.9 kJ/mol from the main method on average (1.3% of their free energies' mean size).", "runs": "The runs below include those on rival forms, whose warnings needn't apply to the forms that are used."}, "results": [{"model": "with 12 outer waters", "equation": "[Si(C₃H₃O₄)(OH)₃(H₂O)] + C₃H₄O₄ ⇌ [Si(C₃H₂O₄)(C₃H₃O₄)(OH)(H₂O)₂] + H₂O", "known_error": "We found too few measured constants of this sort to check it. As a rough guide, this is the check of our binding constants. Against 553 binding constants that were measured, or follow from measured constants, ωB97M-V's values with 12 outer waters were 2.5 powers of ten off on average (50% of their mean size), with a mean error of +1.8.", "scatter": "Independent searches of one solute's outer waters scatter by about 6 kJ/mol, which here is a standard deviation of about 1.5 in the value.", "log₁₀ K of exchange": {"ωB97M-V": -1.5, "PBE0-D3(BJ)": -1.8, "r²SCAN-D4": -1.9}, "agreement": "The 3 methods agree in sign, and span 0.4, or 27% of ωB97M-V's value. They share the structures and the model of the water, whose errors aren't in that spread."}, {"model": "with no outer waters", "equation": "[Si(C₃H₃O₄)(OH)₃] + C₃H₄O₄ ⇌ [Si(C₃H₂O₄)(C₃H₃O₄)(OH)(H₂O)₂]", "known_error": "We found too few measured constants of this sort to check it. As a rough guide, this is the check of our binding constants. Against 553 binding constants that were measured, or follow from measured constants, ωB97M-V's values with no outer waters were 9.3 powers of ten off on average (185% of their mean size), with a mean error of +9.3.", "log₁₀ K of exchange": {"ωB97M-V": -10.0, "PBE0-D3(BJ)": -9.6, "r²SCAN-D4": -8.7, "LC-ωPBE-D3(BJ)": -9.5, "CCSD(T)": -11.9}, "agreement": "The 5 methods agree in sign, and span 3.2, or 32% of ωB97M-V's value. They share the structures and the model of the water, whose errors aren't in that spread.", "in_another_continuum": {"ωB97M-V in C-PCM": -10.9}}], "free_energy's_parts_kJ_per_mol": {"ωB97M-V energy in a vacuum": 1.1, "ωB97M-V SMD solvation": -13.0, "B3LYP-D4 nuclear motion, with spin and symmetry": 69.0, "total with no outer waters": 57.0, "ωB97M-V change to the model with outer waters": -48.2, "total with 12 outer waters": 8.8}, "species": [{"species": "[Si(C₃H₃O₄)(OH)₃]", "spin": "singlet", "coordination_number": 4, "shape": "tetrahedral", "bonds_to_the_centre": [{"donor": "carboxyl O of C₃H₃O₄", "B3LYP-D4_lengths_Å": [1.679], "ωB97M-V_bond_orders": [0.6]}, {"donor": "OH", "B3LYP-D4_lengths_Å": [1.62, 1.622, 1.625], "ωB97M-V_bond_orders": [0.78, 0.78, 0.78]}], "ωB97M-V_charges_e": {"Si": 1.97, "C₃H₃O₄": -0.55, "OH, on average": -0.47}, "the_ligands'_movable_protons_are_on": {"carboxyl O": 1}, "most_positive_proton": {"on": "O", "ωB97M-V_charge_e": 0.434, "B3LYP-D4_bond_length_Å": 0.977}, "ωB97M-V_levels_eV": {"highest filled": -11.039, "lowest empty": 0.612}, "ωB97M-V_dipole_D": 4.67, "ωB97M-V_SMD_solvation_energy_kJ_per_mol": -90.3, "CCSD_T1_diagnostic": 0.0143, "B3LYP-D4_zero_point_energy_kJ_per_mol": 286.9, "symmetry_number": 3, "searched": {"relaxations by the learned potential": 660, "constitutions ranked by DFT": 29, "forms that DFT began to relax": 12}, "other_forms": [{"form": "[Si(C₃H₂O₄)(OH)₂]", "spin": "singlet", "shape": "tetrahedral", "donors": {"carboxyl O of C₃H₂O₄": 2, "OH": 2}, "free_energy_above_it_with_no_outer_waters_kJ_per_mol": {"ωB97M-V": 14.4, "PBE0-D3(BJ)": 10.5, "r²SCAN-D4": 13.7, "LC-ωPBE-D3(BJ)": 10.7}}], "forms_compared_with_outer_waters": {"about": "Each is from its own search, and as DFT left it. Their free energies are by ωB97M-V and the learned potential's vibrations, and are unsure by about 10 kJ/mol. ", "forms": [{"form": "[Si(C₃H₃O₄)(OH)₃(H₂O)]", "spin": "singlet", "shape": "trigonal bipyramidal", "donors": {"carboxyl O of C₃H₃O₄": 1, "OH": 3, "H₂O": 1}, "the_ligands'_movable_protons_are_on": {"carboxyl O": 1}, "free_energy_kJ_per_mol": 0}, {"form": "[Si(C₃H₃O₄)(OH)₃]", "spin": "singlet", "shape": "tetrahedral", "donors": {"carboxyl O of C₃H₃O₄": 1, "OH": 3}, "the_ligands'_movable_protons_are_on": {"carboxyl O": 1}, "free_energy_kJ_per_mol": 13}]}, "its_clusters_with_outer_waters": [{"its_form_in_this_cluster": {"form": "[Si(C₃H₃O₄)(OH)₃(H₂O)]", "spin": "singlet", "shape": "trigonal bipyramidal", "donors": {"carboxyl O of C₃H₃O₄": 1, "OH": 3, "H₂O": 1}, "the_ligands'_movable_protons_are_on": {"carboxyl O": 1}}, "hydrogen_bonds_given_to_the_outer_waters": 4, "hydrogen_bonds_taken_from_them": 5, "ωB97M-V_charge_on_them_e": 0.19, "B3LYP-D4_bonds_to_the_centre_Å": {"carboxyl O of C₃H₃O₄": [1.832], "OH": [1.654, 1.663, 1.665], "H₂O": [1.854]}, "ωB97M-V_chemical_potential_less_that_with_no_outer_waters_kJ_per_mol": 6.0}]}, {"species": "C₃H₄O₄", "spin": "singlet", "the_ligands'_movable_protons_are_on": {"carboxyl O": 2}, "most_positive_proton": {"on": "O", "ωB97M-V_charge_e": 0.434, "B3LYP-D4_bond_length_Å": 0.977}, "ωB97M-V_most_negative_donor's_charge_e": -0.59, "ωB97M-V_levels_eV": {"highest filled": -10.992, "lowest empty": 0.852}, "ωB97M-V_dipole_D": 4.01, "ωB97M-V_SMD_solvation_energy_kJ_per_mol": -56.5, "CCSD_T1_diagnostic": 0.0157, "B3LYP-D4_zero_point_energy_kJ_per_mol": 200.4, "symmetry_number": 1, "searched": {"relaxations by the learned potential": 352, "constitutions ranked by DFT": 2, "forms that DFT began to relax": 8}, "other_forms": [{"form": "C₃H₄O₄", "spin": "singlet", "the_ligands'_movable_protons_are_on": {"carboxyl O": 2}, "conformation": "closed by a hydrogen bond from an acidic OH to another of its oxygens", "free_energy_above_it_with_no_outer_waters_kJ_per_mol": {"ωB97M-V": -3.6, "PBE0-D3(BJ)": -7.9, "r²SCAN-D4": -8.0, "LC-ωPBE-D3(BJ)": -5.3}}], "forms_compared_with_outer_waters": {"about": "Each is from its own search, and as DFT left it. Their free energies are by ωB97M-V and the learned potential's vibrations, and are unsure by about 10 kJ/mol. ", "forms": [{"form": "C₃H₄O₄", "spin": "singlet", "the_ligands'_movable_protons_are_on": {"carboxyl O": 2}, "free_energy_kJ_per_mol": 0}, {"form": "C₃H₄O₄", "spin": "singlet", "the_ligands'_movable_protons_are_on": {"carboxyl O": 2}, "conformation": "closed by a hydrogen bond from an acidic OH to another of its oxygens", "free_energy_kJ_per_mol": 7}]}, "its_clusters_with_outer_waters": [{"hydrogen_bonds_given_to_the_outer_waters": 2, "hydrogen_bonds_taken_from_them": 4, "ωB97M-V_charge_on_them_e": 0.11, "ωB97M-V_chemical_potential_less_that_with_no_outer_waters_kJ_per_mol": 4.6}, {"hydrogen_bonds_given_to_the_outer_waters": 2, "hydrogen_bonds_taken_from_them": 5, "ωB97M-V_charge_on_them_e": 0.05, "ωB97M-V_chemical_potential_less_that_with_no_outer_waters_kJ_per_mol": -3.6}, {"hydrogen_bonds_given_to_the_outer_waters": 2, "hydrogen_bonds_taken_from_them": 3, "ωB97M-V_charge_on_them_e": 0.13, "ωB97M-V_chemical_potential_less_that_with_no_outer_waters_kJ_per_mol": 4.9}]}, {"species": "[Si(C₃H₂O₄)(C₃H₃O₄)(OH)(H₂O)₂]", "spin": "singlet", "coordination_number": 6, "shape": "octahedral", "opposite_each_other": ["H₂O and OH", "H₂O and carboxyl O of C₃H₂O₄", "carboxyl O of C₃H₂O₄ and carboxyl O of C₃H₃O₄"], "bonds_to_the_centre": [{"donor": "carboxyl O of C₃H₂O₄", "B3LYP-D4_lengths_Å": [1.75, 1.761], "ωB97M-V_bond_orders": [0.54, 0.52]}, {"donor": "carboxyl O of C₃H₃O₄", "B3LYP-D4_lengths_Å": [1.779], "ωB97M-V_bond_orders": [0.5]}, {"donor": "OH", "B3LYP-D4_lengths_Å": [1.681], "ωB97M-V_bond_orders": [0.67]}, {"donor": "H₂O", "B3LYP-D4_lengths_Å": [1.864, 1.932], "ωB97M-V_bond_orders": [0.43, 0.39]}], "ωB97M-V_charges_e": {"Si": 1.84, "C₃H₃O₄": -0.44, "C₃H₂O₄": -1.23, "H₂O, on average": 0.18, "OH": -0.53}, "the_ligands'_movable_protons_are_on": {"carboxyl O": 1}, "most_positive_proton": {"on": "O", "ωB97M-V_charge_e": 0.452, "B3LYP-D4_bond_length_Å": 0.973}, "ωB97M-V_levels_eV": {"highest filled": -10.4, "lowest empty": 0.689}, "ωB97M-V_dipole_D": 12.63, "ωB97M-V_SMD_solvation_energy_kJ_per_mol": -159.8, "CCSD_T1_diagnostic": 0.0152, "B3LYP-D4_zero_point_energy_kJ_per_mol": 500.2, "symmetry_number": 0.5, "searched": {"relaxations by the learned potential": 924, "constitutions ranked by DFT": 75, "forms that DFT began to relax": 13}, "other_forms": [{"form": "[Si(C₃H₃O₄)₂(OH)₂]", "spin": "singlet", "shape": "tetrahedral", "donors": {"carboxyl O of C₃H₃O₄": 2, "OH": 2}, "the_ligands'_movable_protons_are_on": {"carboxyl O": 2}, "free_energy_above_it_with_no_outer_waters_kJ_per_mol": {"ωB97M-V": -18.7, "PBE0-D3(BJ)": -15.6, "r²SCAN-D4": -10.3, "LC-ωPBE-D3(BJ)": -14.8}}, {"form": "[Si(C₃H₂O₄)₂(H₂O)₂]", "spin": "singlet", "shape": "octahedral", "donors": {"carboxyl O of C₃H₂O₄": 4, "H₂O": 2}, "free_energy_above_it_with_no_outer_waters_kJ_per_mol": {"ωB97M-V": -7.5, "PBE0-D3(BJ)": -5.7, "r²SCAN-D4": -1.0, "LC-ωPBE-D3(BJ)": -11.7}}], "B3LYP-D4_harmonic_wavenumbers_cm⁻¹": "33 49 54 74 87 97 106 129 173 212 226 239 248 260 307 309 329 343 365 385 396 413 422 434 438 450 464 493 508 530 562 591 605 640 640 689 714 762 764 780 816 822 908 911 920 966 969 979 985 1005 1083 1176 1178 1184 1276 1294 1315 1363 1370 1380 1407 1425 1569 1610 1675 1697 1721 1734 2873 3053 3076 3144 3166 3226 3681 3747 3768 3831", "B3LYP-D4_atoms_Å": "Si 0.000 0.000 0.000; O 3.448 1.738 0.239; C 3.781 1.601 1.407; O 5.044 1.657 1.799; C 2.837 1.366 2.567; C 1.406 1.298 2.098; O 1.159 0.288 1.318; O 0.572 2.156 2.403; H 2.974 2.171 3.302; H 3.119 0.414 3.046; O 1.146 -1.120 -0.703; C 0.926 -2.023 -1.630; O 1.814 -2.782 -1.995; C -0.471 -2.109 -2.211; C -1.207 -0.794 -2.363; O -1.000 0.123 -1.444; O -1.980 -0.597 -3.290; H -0.445 -2.635 -3.171; H -1.065 -2.720 -1.509; O -1.102 1.336 0.691; O 0.995 1.434 -0.830; O -0.855 -1.213 0.790; H -1.685 -0.937 1.201; H 5.629 1.818 1.033; H -1.498 1.965 0.063; H -0.642 1.848 1.439; H 1.938 1.550 -0.525; H 0.967 1.489 -1.800", "forms_compared_with_outer_waters": {"about": "Each is from its own search, and as DFT left it. Their free energies are by ωB97M-V and the learned potential's vibrations, and are unsure by about 10 kJ/mol. ", "forms": [{"form": "[Si(C₃H₂O₄)(C₃H₃O₄)(OH)(H₂O)₂]", "spin": "singlet", "shape": "octahedral", "donors": {"carboxyl O of C₃H₃O₄": 1, "carboxyl O of C₃H₂O₄": 2, "H₂O": 2, "OH": 1}, "the_ligands'_movable_protons_are_on": {"carboxyl O": 1}, "free_energy_kJ_per_mol": 0}, {"form": "[Si(C₃H₃O₄)₂(OH)₂]", "spin": "singlet", "shape": "tetrahedral", "donors": {"carboxyl O of C₃H₃O₄": 2, "OH": 2}, "the_ligands'_movable_protons_are_on": {"carboxyl O": 2}, "free_energy_kJ_per_mol": 12}]}, "its_clusters_with_outer_waters": [{"hydrogen_bonds_given_to_the_outer_waters": 4, "hydrogen_bonds_taken_from_them": 6, "ωB97M-V_charge_on_them_e": 0.22, "B3LYP-D4_bonds_to_the_centre_Å": {"carboxyl O of C₃H₂O₄": [1.772, 1.785], "carboxyl O of C₃H₃O₄": [1.799], "OH": [1.696], "H₂O": [1.822, 1.855]}, "ωB97M-V_chemical_potential_less_that_with_no_outer_waters_kJ_per_mol": -40.2}], "the_first_cluster's_B3LYP-D4_atoms_Å": "Si 0.000 0.000 0.000; O 3.385 1.775 0.653; C 3.747 1.534 1.808; O 4.879 1.938 2.311; C 2.904 0.722 2.774; C 1.465 0.746 2.318; O 1.198 -0.055 1.341; O 0.650 1.543 2.807; H 3.009 1.129 3.786; H 3.291 -0.310 2.760; O 1.091 -1.096 -0.892; C 0.832 -1.801 -1.953; O 1.721 -2.426 -2.534; C -0.596 -1.833 -2.456; C -1.304 -0.496 -2.407; O -1.036 0.292 -1.408; O -2.114 -0.168 -3.273; H -0.635 -2.245 -3.469; H -1.157 -2.508 -1.786; O -1.019 1.254 0.843; O 1.032 1.398 -0.649; O -0.899 -1.292 0.631; H -1.843 -1.085 0.796; H 5.429 2.522 1.664; H -1.307 2.109 0.292; H -0.608 1.538 1.706; H 1.900 1.518 -0.187; H 1.239 1.397 -1.672; O -1.777 3.259 -0.445; H -2.242 2.950 -1.265; H -1.021 3.817 -0.757; O 3.685 -0.418 -2.977; H 3.151 -1.224 -2.809; H 4.167 -0.605 -3.797; O 4.083 4.061 -0.752; H 3.473 4.652 -0.249; H 3.856 3.176 -0.394; O 2.114 5.397 0.668; H 1.971 4.941 1.539; H 2.195 6.340 0.878; O -3.514 -0.352 0.987; H -3.969 -0.573 1.815; H -3.104 0.513 1.154; O -3.051 2.410 -2.715; H -4.014 2.362 -2.617; H -2.767 1.488 -2.921; O 1.636 1.428 -3.093; H 2.417 0.824 -3.139; H 1.988 2.353 -3.171; O 6.276 3.465 0.775; H 6.643 4.196 1.297; H 5.598 3.872 0.181; O 2.396 4.034 -3.008; H 1.602 4.350 -2.520; H 3.095 4.045 -2.314; O 1.792 4.132 3.059; H 1.286 4.662 3.694; H 1.345 3.260 3.043; O -0.002 -2.577 2.872; H -0.491 -3.412 2.891; H -0.320 -2.120 2.054; O 0.300 4.844 -1.304; H -0.088 5.689 -1.581; H 0.905 5.072 -0.553"}], "run_times": ["a search by a learned potential (OrbMol-v2, with a cheap continuum), with single points by B3LYP-D4 in C-PCM water in PySCF, 2 runs (23 to 31 atoms): 235 to 585 s each on 16 vCPUs (AMD EPYC, Intel Xeon).", "relaxation of the likeliest forms by B3LYP-D4 in C-PCM water, in PySCF, 2 runs (20 atoms): 256 to 422 s each on 8 vCPUs (Intel Xeon).", "a search by a learned potential (OrbMol-v2, with a cheap continuum), with single points and forces by B3LYP-D4 in C-PCM water in PySCF, 4 runs (20 to 31 atoms): 261 to 1,357 s each on 16 vCPUs (AMD EPYC).", "a search by a learned potential (OrbMol-v2, with a cheap continuum), with single points by B3LYP-D4 in C-PCM water in PySCF, 2 runs (3 to 11 atoms): 18 to 197 s each on 8 vCPUs (AMD EPYC).", "relaxation of the likeliest forms by B3LYP-D4 in C-PCM water, in PySCF, 3 runs (3 to 11 atoms): 17 to 144 s each on 4 vCPUs (AMD EPYC).", "vibrations by B3LYP-D4 in C-PCM water, in PySCF, 3 runs (3 to 11 atoms): 5 to 209 s each on 4 vCPUs (AMD EPYC).", "def2-TZVPD single points in PySCF, in four functionals in SMD water, and in ωB97M-V also in C-PCM and a vacuum, 11 runs (3 to 17 atoms): 11 to 429 s each on 4 vCPUs (AMD EPYC, Intel Xeon).", "vibrations by B3LYP-D4 in C-PCM water, in PySCF, 5 runs (14 to 28 atoms): 152 to 1,360 s each on 16 vCPUs (AMD EPYC, Intel Xeon).", "a search for forms with more bound waters by a learned potential (OrbMol-v2, with a cheap continuum), with single points by B3LYP-D4 in C-PCM water in PySCF (23 atoms): 87 s on 8 vCPUs (Intel Xeon).", "a search of outer waters by a learned potential (OrbMol-v2, with a cheap continuum), 10 runs (47 to 64 atoms): 634 to 1,403 s each on 32 vCPUs (AMD EPYC, Intel Xeon).", "relaxation with outer waters by B3LYP-D4 in C-PCM water, in PySCF, 8 runs (47 to 56 atoms): 398 to 1,718 s each on 16 vCPUs (AMD EPYC, Intel Xeon).", "def2-TZVPD single points in PySCF, in three functionals in SMD water, 3 runs (53 to 61 atoms): 677 to 1,372 s each on 32 vCPUs (AMD EPYC).", "vibrations with outer waters by B3LYP-D4 in C-PCM water, in PySCF, 10 runs (47 to 64 atoms): 1,533 to 3,602 s each on 32 vCPUs (AMD EPYC, Intel Xeon).", "a search by a learned potential (OrbMol-v2, with a cheap continuum), with single points and forces by B3LYP-D4 in C-PCM water in PySCF (11 atoms): 156 s on 8 vCPUs (AMD EPYC).", "def2-TZVPD single points in PySCF, in three functionals in SMD water, 6 runs (47 atoms): 655 to 1,094 s each on 16 vCPUs (AMD EPYC, Intel Xeon).", "relaxation of the likeliest forms by B3LYP-D4 in C-PCM water, in PySCF, 2 runs (28 atoms): 377 to 814 s each on 16 vCPUs (Intel Xeon).", "def2-TZVPD single points in PySCF, in four functionals in SMD water, and in ωB97M-V also in C-PCM and a vacuum, 6 runs (25 to 28 atoms): 800 to 1,351 s each on 8 vCPUs (AMD EPYC, Intel Xeon).", "relaxation with outer waters by B3LYP-D4 in C-PCM water, in PySCF, 2 runs (61 to 64 atoms): 854 to 1,464 s each on 32 vCPUs (AMD EPYC, Intel Xeon).", "def2-TZVPD single points in PySCF, in three functionals in SMD water (64 atoms): 1,009 s on 60 vCPUs (Intel Xeon)."]}